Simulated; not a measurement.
{"formula": "Ba2Sc2As2O", "space_group": "I4/mmm", "property": "electric field gradients and quadrupole couplings", "method": {"name": "r²SCAN", "program": "dft", "known_error": "In our tests on 74 crystals, none a known magnet or with a U, 83 quadrupole couplings lay typically 10% from the measured ones, but small ones can be far off, and in four salts with nearly degenerate d orbitals Fe's Mössbauer splittings were mostly 1.6 to 3 times too large."}, "notes": ["The gradients are for atoms at rest. Vzz is the tensor's principal value of largest size. A coupling is the size of eQVzz/h, for the isotope's tabulated quadrupole moment Q (Stone, IAEA, INDC(NDS)-0833, 2021)."], "caution": "Some of these results are doubtful; see the notes after them.", "values": {"sites": {"Ba": {"Vzz_1e21_V_per_m2": -2.53, "asymmetry": 0.0, "isotope": "137Ba", "quadrupole_coupling_size_MHz": 14.4, "highest_NQR_line_MHz": 7.21}, "Sc": {"Vzz_1e21_V_per_m2": -4.46, "asymmetry": 0.65, "isotope": "45Sc", "quadrupole_coupling_size_MHz": 23.7, "highest_NQR_line_MHz": 4.86}, "As": {"Vzz_1e21_V_per_m2": 0.68, "asymmetry": 0.0, "Vzz_axis": "along c", "isotope": "75As", "quadrupole_coupling_size_MHz": 5.12, "highest_NQR_line_MHz": 2.56}, "O": {"Vzz_1e21_V_per_m2": 0.59, "asymmetry": 0.0, "isotope": "17O", "quadrupole_coupling_size_MHz": 0.364, "highest_NQR_line_MHz": 0.109}}}, "structure": {"cell": {"a": 4.283, "c": 21.548}, "sites": [["Ba", "4e", 0, 0, 0.1535], ["Sc", "4c", 0, 0.5, 0], ["As", "4e", 0, 0, 0.4127], ["O", "2a", 0, 0, 0]], "relaxed_in": "r²SCAN", "starting_structure": "a guess, made by putting other elements into another crystal's structure, and relaxing or resizing it with learned potentials"}, "ground_state": {"method": "r²SCAN", "program": "dft", "energy_above_hull_meV_per_atom": 0, "magnetic_order": "ferromagnetic", "kind_of_order_is_decided_in_this_method": false}, "notes_on_the_results": {"notes": ["The run for the nuclei lost most of the crystal's weak moments, so its values aren't those of the magnetic state.", "By Löwdin's projections, As's p orbital along the axis of Vzz holds 1.37 electrons, and the two across it 1.37 each on average. These counts move charge from anions to cations, so they compare only between sites with like neighbours, and to about 0.03 electron. In our tests an imbalance of under 0.2 electron followed the gradient poorly.", "At Ba, Sc and O, a coarser mesh of k-points may change the gradient by up to a quarter, or by 0.04 × 10²¹ V/m² where it is small.", "The remaining notes are on the crystal's structure and ground state.", "The crystal's relaxation moved far from the starting structure.", "The magnetic order is undecided, since a rougher run with opposed spins, which are slight within the atomic spheres, ended near or below parallel spins and wasn't followed up. DFT often gives a metal weak moments that the real one lacks, so this one's may not be real."]}, "run_times": {"this_property": ["r²SCAN single point with electric field gradients, 2 runs (7 atoms, spin-polarised): 31 s (1,125 k-points) and 57 s (2,048 k-points) on 16 vCPUs (AMD EPYC).", "r²SCAN single point, 2 runs (7 atoms, 512 k-points, spin-polarised): 55 to 96 s each on 4 vCPUs (AMD EPYC).", "Together these used 34 vCPU-minutes."]}}